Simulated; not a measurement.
{"formula": "CoNi", "space_group": "C2/m", "property": "optical response and colour of a metal", "method": {"name": "r²SCAN", "program": "dft", "known_error": "In our tests on 21 metals, its reflectance near 633 nm missed the measured one by 4 percentage points in the median, but by 19 to 28 in copper, TiN and AuAl₂, and in an earlier test by 38 in VN."}, "notes": ["The spectrum is that of independent particles, without local fields or spin–orbit coupling. The free electrons' damping isn't calculated, but taken as 0.1 eV. The transitions between bands are smeared by 0.1 eV, and their lifetimes, which would smooth peaks and dips, are left out.", "A reflectance is a flat surface's at normal incidence, and the colour is that of its mirror reflection in daylight. They and ε are means over polarisations. The film is free-standing and has that mean ε, and the sunlight is AM1.5G. The sphere is far smaller than the wavelength, and a value for a range is a mean over photon energy. The dip is the lowest clear local minimum from 390 to 750 nm, and its place is only rough.", "These are the figures of the magnetic order that is given, and can change much with that order. The plasma energy and colour can be far off if the moments are false.", "The lowest plasmon is taken as the first energy at which ε₁ rises through zero with an ε₂ under 2, or under 5 if that zero is sharp. The strongest peak of energy loss can lie far higher. Over 8 eV ε₁ often grazes zero, so the plasmon can be many eV wide, and another zero could have counted. Its energy hasn't been tested against measurement.", "The remaining notes are on the crystal's structure and ground state.", "r²SCAN puts the magnetic metals Cr, Fe and Co too low in energy beside many of their compounds, so one that has been made can seem unstable, most of all where that element is among its competing phases.", "r²SCAN can give a metal moments that are too large, or that the real one lacks, and can choose the wrong order."], "structure": {"cell": {"a": 8.14, "b": 2.432, "c": 4.344, "beta": 98.73}, "sites": [["Co", "4i", 0.1245, 0, 0.3706], ["Ni", "4i", 0.3761, 0, 0.127]], "relaxed_in": "r²SCAN", "starting_structure": "a calculated one from the Alexandria database"}, "values": {"unscreened_plasma_energy_of_free_electrons_eV": 7.07, "least_unscreened_plasma_energy_over_polarisations_eV": 6.83, "polarisation_of_plasmon_and_onset": "none, as they are those of the mean ε", "lowest_plasmon_eV": 11.83, "interband_onset_eV": null, "reflectance_percent": {"450 nm": 66, "550 nm": 61, "633 nm": 64, "650 nm": 65}, "permittivity_at_633_nm": {"ε1": -9.6, "ε2": 21}, "dip_in_reflectance": {"wavelength_nm": 540, "reflectance_percent": 60}, "interband_ε2": {"0.5 eV": 60, "0.75 eV": 50, "1 eV": 39, "1.25 eV": 29, "1.5 eV": 24, "2 eV": 20, "3 eV": 15, "5 eV": 3.9}, "plasmonic_quality_−ε1/ε2_at_633_nm": 0.46, "colour_CIELAB": {"L*": 83, "a*": 3, "b*": -3, "C*": 5}, "sunlight_absorbed_by_an_opaque_piece_percent": 28, "daylight_through_a_10_nm_film_percent": 19, "width_of_hyperbolic_range_eV": 0.0, "absorption_of_a_small_sphere_in_water_um2_per_um3": {"400 to 700 nm": 12, "700 to 1350 nm": 3.6}, "mean_interband_ε2_from_800_to_2500_nm": 39}, "ground_state": {"method": "r²SCAN", "program": "dft", "energy_above_hull_meV_per_atom": 29, "magnetic_order": "ferromagnetic"}, "notes_on_the_results": {"notes": ["The free electrons' plasma energy is 7.07 eV (7.4 along b, 7.0 at 41° from a and 6.8 at 33° from c). The mean ε₁ first rises through zero at 6.19 eV, but with an ε₂ of 4.2 that is too damped to count as a plasmon. With such a loss a zero counts only if its width is under a fifth of its energy, and this one's width is 2.55 eV. The lowest zero that is sharp, or has little loss, is the plasmon at 11.83 eV.", "Up to 8 eV, the mean ε₂ of the transitions between bands has a local peak of 6.6 at 6.8 eV. It is already over 1 at 0.3 eV, the lowest energy that is looked at, so no onset is given. A clear window, in which it stays under 1 just above the plasmon, is looked for only where the plasmon lies under 5 eV.", "At 633 nm, depending on the polarisation, the reflectance runs from 63 to 66%, a contrast of 3 points.", "The absorption of a small sphere of it in water has no strong, clear peak between 0.5 and 5 eV, but rises to 133 μm² per μm³ by 5 eV. The sphere's plasmon needs ε₁ near −3.5 and a small ε₂.", "From 6.39 eV to 6.69 eV, ε₁ is negative for one polarisation and positive for another, and that is the widest of several such stretches. But to count as hyperbolic it has to be larger in size than ε₂ in both, and no such range is 0.05 eV wide. Within that stretch it comes nearest at 6.51 eV, where ε is −0.50 + 5.7i along b and 0.46 + 5.3i along c.", "The remaining notes are on the crystal's structure and ground state.", "The crystal lies 29 meV per atom above another structure of this formula, one from our own calculations in space group Pmma."]}, "run_times": {"this_property": ["r²SCAN single point with independent-particle optics (4 atoms, 5,184 k-points, 2,592-point k-mesh for the optics, 75 bands, k·p interpolation between the k-points, spin-polarised): 2.9 min on 16 vCPUs (Intel Xeon)."]}}